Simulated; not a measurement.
{"formula": "Ba3Mg2Ga4", "space_group": "C2/m", "property": "Bader charges", "method": {"name": "r²SCAN, with Bader's analysis of the density", "program": "our DFT code", "known_error": "In our tests on over 100 crystals, our DFT code's and VASP's mean charges of an element differed by 0.01 e in the median, and by about 0.3 e at most, in perchlorates, where our DFT code's match a calculation with all the electrons."}, "notes": ["Sites are numbered by element in the order of the structure's list, and are given only where an element's atoms differ by 0.05 e or more.", "A Bader charge is not an oxidation state: in a salt it's usually smaller, and in an alloy it also counts how the atoms share the space.", "Our own script averages the atoms' charges, and gives any maximum of the density on a bond between two like atoms of a non-metal or metalloid to those atoms.", "Electrons between the atoms, as in an electride, count as an atom's unless the density has a maximum there."], "caution": "The crystal's structure or ground state is in some doubt; see the notes after the results.", "structure": {"cell": {"a": 12.76, "b": 4.4, "c": 10.521, "beta": 113.34}, "sites": [["Ba", "2a", 0, 0, 0], ["Ba", "4i", 0.4109, 0, 0.3166], ["Mg", "4i", 0.3159, 0, 0.7135], ["Ga", "4i", 0.1694, 0, 0.4456], ["Ga", "4i", 0.2669, 0, 0.9527]], "relaxed_in": "r²SCAN", "starting_structure": "a calculated one from the Alexandria database"}, "values": {"mean_charges_e": {"Ba": 1.12, "Mg": 1.07, "Ga": -1.38}, "charges_of_unlike_sites_e": {"Ga1": -1.59, "Ga2": -1.17}, "mean_basin_volumes_Å3": {"Ba": 31.7, "Mg": 13.7, "Ga": 37.2}}, "ground_state": {"method": "r²SCAN", "program": "our DFT code", "energy_above_hull_meV_per_atom": 74, "magnetic_order": "ferromagnetic", "kind_of_order_is_decided_in_this_method": false}, "notes_on_the_results": {"notes": ["The remaining notes are on the crystal's structure and ground state.", "The magnetic order is undecided, since a rougher run with opposed spins, which are slight within the atomic spheres, ended near or below parallel spins and wasn't followed up. DFT often gives a metal weak moments that the real one lacks, so this one's may not be real."]}, "run_times": {"this_property": ["Our DFT code, r²SCAN single point with Bader charges (9 atoms, 400 k-points, spin-polarised): 53 s on 16 vCPUs (AMD EPYC)."]}}